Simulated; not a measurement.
{"formula": "C5H9CdClN2S3", "space_group": "P-1", "property": "refractive index and optical absorption", "method": {"name": "r²SCAN+rVV10 by independent particles, moved to HSE06's gap, without excitons, local fields, phonons or spin–orbit coupling", "program": "dft", "known_error": "In our tests on 54 crystals with direct gaps over 1.2 eV, it missed the refractive index measured below the gap by 3% on average, while Abbe numbers were about a quarter too high, and absorption near the edge was often only half the measured."}, "notes": ["Local fields would lower the index and the absorption most for light polarised perpendicular to its layers. In our tests on four layered semiconductors, that index less the one within the layers was 0.2 to 0.6 too high, so a large birefringence may be half the real one, and a small one many times too small or of the wrong sign.", "The remaining notes are on the crystal's structure and ground state.", "The gap in r²SCAN+rVV10 is typically 20 to 30% too narrow, by our tests."], "values": {"refractive_index_at_long_wavelengths": 1.8, "electronic_permittivity": 3.25, "refractive_index_at_589_nm": 1.84, "refractive_index_at_589_nm_by_polarisation": {"at 46° from a": 1.72, "at 49° from c": 1.77, "at 35° from b": 2.03}, "birefringence_at_long_wavelengths": 0.28, "birefringence_at_589_nm": 0.315, "abbe_number": 28, "onset_of_direct_absorption_at_1_per_μm_eV": 5.05, "onset_above_band_gap_eV": 0.15, "onset_of_direct_absorption_at_10_per_μm_eV": 5.25, "direct_absorption_at_589_nm_per_μm": 0, "efficiency_of_an_ideal_solar_cell_0.5_μm_thick_by_direct_absorption_percent": 0.0}, "structure": {"cell": {"a": 7.897, "b": 8.653, "c": 8.982, "alpha": 107.05, "beta": 106.66, "gamma": 95.46}, "sites": [["N", "2i", 0.0865, 0.4947, 0.3494], ["N", "2i", 0.301, 0.8607, 0.3948], ["H", "2i", 0.0351, 0.7001, 0.0993], ["H", "2i", 0.0066, 0.2213, 0.5969], ["H", "2i", 0.0672, 0.1268, 0.9191], ["H", "2i", 0.1215, 0.062, 0.6414], ["H", "2i", 0.1521, 0.3244, 0.0806], ["H", "2i", 0.2237, 0.2134, 0.5746], ["H", "2i", 0.3792, 0.1011, 0.9008], ["H", "2i", 0.5017, 0.2989, 0.0459], ["H", "2i", 0.5108, 0.2378, 0.8404], ["Cd", "2i", 0.3543, 0.6693, 0.522], ["C", "2i", 0.0253, 0.6223, 0.6885], ["C", "2i", 0.0902, 0.2602, 0.9484], ["C", "2i", 0.1366, 0.1891, 0.6431], ["C", "2i", 0.3179, 0.9674, 0.3412], ["C", "2i", 0.4278, 0.2289, 0.9169], ["S", "2i", 0.1835, 0.7846, 0.7473], ["S", "2i", 0.2406, 0.323, 0.8517], ["S", "2i", 0.3327, 0.1139, 0.263], ["Cl", "2i", 0.4953, 0.4811, 0.6899]], "relaxed_in": "r²SCAN+rVV10", "starting_structure": "a measured one from the Crystallography Open Database"}, "ground_state": {"method": "r²SCAN+rVV10", "program": "dft", "energy_above_hull_meV_per_atom": 226, "magnetic_order": "none"}, "notes_on_the_results": {"notes": ["Every transition is moved up by 0.74 eV, which makes the least direct gap 4.91 eV, as in HSE06. That is also its band gap.", "The transition across r²SCAN+rVV10's least direct gap, at Γ, is forbidden or nearly so: its Kane energy 2|p|²/m is under 0.01 eV. The first transition at that point whose mean Kane energy is 1 eV or more lies 0.59 eV higher.", "Some polarisation reaches 1 per μm at 5.02 eV, and at 5.19 eV all of them do, a spread of 0.17 eV. The first polarisation lies at 31° from a and the last nearly perpendicular to the ab plane, 62° apart.", "Up to 12 eV, the mean ε₂, smoothed, has a peak of 4.9 at 6.3 eV.", "The onsets share the error of HSE06's gap. In our tests on crystals other than halides to which it gave 4 to 6 eV, HSE06 missed 14 measured band gaps by 0.4 eV on average, nearly always too narrow, and 28 edges of absorption by as much, either way.", "The remaining notes are on the crystal's structure and ground state.", "Its volume ends 6% smaller than in the measured structure from which it began. The calculation leaves out thermal and zero-point expansion."]}, "run_times": {"this_property": ["HSE06 single point with band energies (42 atoms, 18 k-points, bands at 6 k-points): 34 s on 32 vCPUs (AMD EPYC).", "r²SCAN+rVV10 single point with independent-particle optics, 2 runs (42 atoms, 36 k-points): 27 s (1 k-point for the optics, 71 empty bands) and 5.1 min (120 empty bands) on 16 vCPUs (AMD EPYC).", "Together these used 1.8 vCPU-hours."]}}